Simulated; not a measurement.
{"film": "amorphous In–Ga oxide (In:Ga = 1:5)", "defect": "an oxygen vacancy", "method": "Plane-wave PAW DFT in VASP 6.6.1, with the potentials In_d, Ga_d_GW, Zn, O and H, at 450 eV, in a periodic amorphous cell of about 72 metal atoms, made self-consistent at the one k-point (¼, ¼, ¼). Each run begins with a rough one in PBEsol, which in a charged cell gives a BRMIX warning, as it starts from neutral atoms. Every run is a single point at a structure that r²SCAN relaxed in our DFT code, in a cell that a learned potential had quenched. A defect's structure is a minimum from a search about one site. It needn't be the lowest there, nor its charge the stable one. The cell has one defect for about 100 O, and a uniform background cancels any charge. Its O are matched to the perfect film's by the least movement, which also names any vacant site, and a distance from the defect is from the nearest of that site and its H. The O K edge is the absorption of X-rays by one O's 1s electron, in the dipole approximation, as the mean of three polarisations. The cell is made self-consistent, without spin, with a whole 1s electron or half of one taken from that O and from the cell, in the meta-GGA r²SCAN or LAK. With that density held, the empty levels are found at four special k-points. A line's energy is its level, plus the cost in total energy of the whole hole in the same functional, plus one constant for each method, which puts crystalline ZnO's highest peak at 537.6 eV, the median of seven published spectra, which span 1.1 eV. Lines are Gaussians, 1 eV wide at half height, and there are no vibrations or excitations of a second electron. Everything is for 528 to 548 eV. The edge is where the cross-section first reaches 0.25 Mb, the mean energy is weighted by it, and a peak is a maximum that stands out by 3% of the highest. An initial-state shift is the depth of r²SCAN's 1s level with no hole, less the mean in the perfect cell. For that, the levels of the half of the atoms that lie furthest from the defect are aligned with the perfect cell's. The O is the hydroxyl's, or at a vacancy the one within 4 Å whose level the vacancy changes most, up or down. It's compared with the O at the same site of the perfect film. A film's spectrum would be the mean over all its O. In, Ga and Zn count as bonded to O within 2.65, 2.35 and 2.5 Å, and to H within 2.45, 2.2 and 2.25, and H to O within 1.3.", "film's_making": "The film is modelled by 8 cubic, periodic and stoichiometric cells of 180 atoms, with no surface and no hydrogen of their own. A learned potential cooled each from a melt, at 10 K/ps from 1,900 to 700 K, at no pressure. r²SCAN relaxed the cells to zero pressure, though a cube keeps a shear stress of about 1 GPa, and aged them: it put a vacancy (neutral, and +2) or a proton at each O, or a hydride beside each metal atom, relaxed, undid that and relaxed again, and kept any form that was over 0.04 eV lower with no O–O or metal–metal bond. A wider search can still find lower ones. A sputtered or ALD film isn't made so, and its structure may differ.", "known_errors": "At three sites in r²SCAN with a whole hole, a 3×3×3 mesh in place of the four k-points changed the cross-section by 1% on average, and moved the edge and peaks by at most 0.1 eV, though a faint peak can come or go. No larger cell was tried, and no second code has repeated a spectrum.", "lab_check": "Six measured peaks of crystalline β-Ga₂O₃, In₂O₃ and Mg(OH)₂ were compared with our nearest ones. On the scale that we had fixed beforehand, from the highest peaks of ZnO and MgO, r²SCAN's with a whole hole were 1.0 eV off on average, or 30% of the peaks' spacing, which misses our bar of 15%. That matched different peaks of MgO, so after seeing the spectra we set the scale here on ZnO alone. On it the miss is 0.5 eV (15%) with a whole hole in either functional, which is no fresh test. Half a hole does as well on the oxides, but gives no separate first peak in the hydroxide. The heights weren't checked, and we found no measured spectrum of a film like these or of a defect.", "series": "O K edges: oxygen vacancies in amorphous In–Ga oxide (In:Ga = 1:5)", "cell": {"name": "cell 3, site 167", "atoms_with_no_defect": "In12 Ga60 O108", "side_Å": 13.06, "film's_density_g/cm³": 5.5}, "charge": "0", "metals_about_the_vacant_site_in_the_perfect_film": "Ga3", "atoms_within_4_Å_of_the_defect_or_described_below,_by_their_numbers_in_this_cell,_xyz_in_Å": "the vacant site: 0.00 0.00 0.00; Ga 42: -0.07 -0.90 1.02; Ga 52: -1.66 0.04 -0.67; Ga 35: 1.99 0.84 -0.49; O 158: 0.57 2.03 -0.82; O 89: 1.80 -0.61 1.27; O 98: -0.20 -2.80 0.60; O 141: 2.57 -0.80 -1.16; O 149: -1.68 -1.50 -1.90; O 72: -0.80 2.17 1.98; O 93: -1.51 1.02 -2.46; O 124: -0.84 -1.15 2.74; O 169: -2.92 -1.00 0.49; O 135: 0.72 -0.37 -3.06; O 175: -2.80 1.54 -0.16; O 166: 2.46 1.95 0.97; Ga 65: -0.90 -3.03 -1.13; Ga 17: -0.30 2.42 -2.35; Ga 64: 2.98 -1.78 0.36; In 2: 0.61 3.35 0.96; O 96: 0.77 -2.90 -2.05; Ga 25: -2.58 2.09 1.59; Ga 28: -0.93 -1.05 -3.53; Ga 32: -2.76 -1.25 2.39; Ga 69: 2.15 -1.67 -2.82", "about_this_form": ["The perfect film here is a lower form of the cell, to which the search for this defect led."], "O": "atom 96", "is": "the most changed O within 4 Å", "neighbours_(and_how_many_O_each_metal_has)": "Ga at 1.81 Å (4 O), Ga at 1.91 Å (4 O), Ga at 2.01 Å (6 O)", "from_the_defect_Å": 3.63, "in_the_perfect_film": "Ga at 1.84 Å (4 O), Ga at 1.88 Å (6 O), Ga at 1.98 Å (6 O)", "moved_from_there_Å": 0.08, "initial-state_shift_in_r²SCAN_eV": 0.12, "of_which_the_change_from_the_perfect_film_eV": 0.57, "absorption_in_the_perfect_film": {"cross-section_in_Mb_at_every_0.5_eV_from_528_eV": {"r²SCAN, whole hole": "0.00 0.00 0.00 0.00 0.00 0.00 0.01 0.03 0.09 0.19 0.37 0.57 0.66 0.83 0.96 0.88 0.71 0.58 0.50 0.51 0.61 0.80 1.02 1.17 1.21 1.16 1.00 0.85 0.78 0.67 0.50 0.38 0.34 0.32 0.28 0.26 0.27 0.25 0.25 0.26 0.30", "r²SCAN, half a hole": "0.00 0.00 0.00 0.00 0.00 0.01 0.02 0.05 0.09 0.16 0.32 0.49 0.63 0.77 0.89 0.87 0.73 0.57 0.49 0.53 0.61 0.73 0.94 1.17 1.36 1.34 1.21 1.24 1.24 1.05 0.76 0.58 0.51 0.43 0.38 0.37 0.34 0.31 0.31 0.34 0.36", "LAK, whole hole": "0.00 0.00 0.00 0.00 0.00 0.00 0.01 0.04 0.11 0.21 0.39 0.54 0.60 0.76 0.91 0.86 0.68 0.57 0.50 0.49 0.59 0.76 0.95 1.11 1.15 1.11 0.96 0.83 0.79 0.67 0.51 0.40 0.35 0.32 0.28 0.27 0.27 0.25 0.24 0.25 0.29"}, "peaks_in_eV_(and_Mb)": {"r²SCAN, whole hole": "535.0 (0.96), 540.0 (1.21)", "r²SCAN, half a hole": "535.2 (0.91), 540.2 (1.39), 541.8 (1.26)", "LAK, whole hole": "535.1 (0.92), 540.0 (1.15)"}, "edge_eV": {"r²SCAN, whole hole": 532.7, "r²SCAN, half a hole": 532.81, "LAK, whole hole": 532.63}, "mean_energy_eV": {"r²SCAN, whole hole": 539.23, "r²SCAN, half a hole": 539.8, "LAK, whole hole": 539.26}}, "absorption_with_the_defect": {"cross-section_in_Mb_at_every_0.5_eV_from_528_eV": {"r²SCAN, whole hole": "0.00 0.00 0.00 0.00 0.00 0.00 0.00 0.03 0.12 0.26 0.47 0.89 1.18 0.93 0.69 0.73 0.68 0.56 0.50 0.46 0.50 0.68 0.92 1.07 1.24 1.17 0.79 0.53 0.50 0.56 0.56 0.54 0.48 0.39 0.35 0.33 0.31 0.31 0.31 0.31 0.33", "r²SCAN, half a hole": "0.00 0.00 0.00 0.00 0.00 0.00 0.01 0.04 0.11 0.19 0.34 0.63 1.00 1.17 1.02 0.79 0.65 0.60 0.51 0.43 0.49 0.68 0.88 1.10 1.40 1.40 1.05 0.78 0.76 0.79 0.81 0.76 0.60 0.51 0.46 0.42 0.39 0.38 0.38 0.39 0.39", "LAK, whole hole": "0.00 0.00 0.00 0.00 0.00 0.00 0.01 0.04 0.14 0.28 0.51 0.91 1.10 0.82 0.62 0.68 0.66 0.55 0.49 0.45 0.48 0.65 0.88 1.02 1.15 1.13 0.80 0.55 0.50 0.55 0.56 0.53 0.47 0.37 0.34 0.32 0.30 0.30 0.30 0.30 0.31"}, "peaks_in_eV_(and_Mb)": {"r²SCAN, whole hole": "534.0 (1.18), 535.6 (0.74), 540.2 (1.26), 542.7 (0.57)", "r²SCAN, half a hole": "534.4 (1.17), 540.2 (1.46), 543.1 (0.81)", "LAK, whole hole": "533.9 (1.11), 535.7 (0.69), 540.2 (1.19), 542.8 (0.56)"}, "edge_eV": {"r²SCAN, whole hole": 532.48, "r²SCAN, half a hole": 532.74, "LAK, whole hole": 532.39}, "mean_energy_eV": {"r²SCAN, whole hole": 539.14, "r²SCAN, half a hole": 539.63, "LAK, whole hole": 539.14}}, "change_from_the_perfect_film_eV": {"edge": {"r²SCAN, whole hole": -0.22, "r²SCAN, half a hole": -0.07, "LAK, whole hole": -0.24}, "mean energy": {"r²SCAN, whole hole": -0.09, "r²SCAN, half a hole": -0.17, "LAK, whole hole": -0.12}}, "run_times": ["r²SCAN ground state, with core levels and field gradients, in VASP, 2 runs (179 to 180 atoms): 641 to 928 s each on 16 vCPUs (AMD EPYC).", "r²SCAN single point with a core hole, and its absorption at that density, in VASP, 2 runs (179 to 180 atoms): 2,557 to 3,117 s each on 16 vCPUs (AMD EPYC).", "r²SCAN single point with half a core hole, and its absorption at that density, in VASP, 2 runs (179 to 180 atoms): 2,041 to 2,417 s each on 16 vCPUs (AMD EPYC, Intel Xeon).", "LAK single point with a core hole, and its absorption at that density, in VASP, 2 runs (179 to 180 atoms): 2,678 to 3,078 s each on 16 vCPUs (AMD EPYC, Intel Xeon).", "LAK ground state, with core levels and field gradients, in VASP, 2 runs (179 to 180 atoms): 684 to 791 s each on 16 vCPUs (AMD EPYC)."]}